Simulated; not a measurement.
{"formula": "Cu3GaS4", "space_group": "I-42m", "property": "Bader charges", "method": {"name": "r²SCAN, with Bader's analysis of the density", "program": "our DFT code", "known_error": "In our tests on over 100 crystals, our DFT code's and VASP's mean charges of an element differed by 0.01 e in the median, and by about 0.3 e at most, in perchlorates, where our DFT code's match a calculation with all the electrons."}, "notes": ["A Bader charge is not an oxidation state: in a salt it's usually smaller, and in an alloy it also counts how the atoms share the space.", "Our own script averages the atoms' charges, and gives any maximum of the density on a bond between two like atoms of a non-metal or metalloid to those atoms.", "Electrons between the atoms, as in an electride, count as an atom's unless the density has a maximum there."], "structure": {"cell": {"a": 5.212, "c": 10.568}, "sites": [["Cu", "2a", 0, 0, 0], ["Cu", "4d", 0, 0.5, 0.25], ["Ga", "2b", 0, 0, 0.5], ["S", "8i", 0.2475, 0.2475, 0.1262]], "relaxed_in": "r²SCAN", "starting_structure": "a calculated one from the Alexandria database"}, "values": {"mean_charges_e": {"Cu": 0.63, "Ga": 1.28, "S": -0.79}, "mean_basin_volumes_Å3": {"Cu": 13.0, "Ga": 12.4, "S": 23.0}}, "ground_state": {"method": "r²SCAN", "program": "our DFT code", "energy_above_hull_meV_per_atom": 0, "magnetic_order": "none"}, "run_times": {"this_property": ["Our DFT code, r²SCAN single point with Bader charges (8 atoms, 600 k-points): 32 s on 4 vCPUs (AMD EPYC)."]}}